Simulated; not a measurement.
{"title": "Selective deposition: the packing of a layer of BuCCH [1-hexyne] on bare Ru(0001)", "series": [{"series": "Selective deposition: a layer of BuCCH [1-hexyne] on each surface", "what_changes": "the surface"}, {"series": "Selective deposition: a layer of each inhibitor on bare Ru(0001)", "what_changes": "the inhibitor"}], "layer": "a layer of C₆H₉ from BuCCH, held by C–Ru bonds", "equation": "BuCCH → C₆H₉* + ½ H₂", "notation": "A star marks what is bound to the surface.", "method": {"slab": "The slab was cut from the bulk crystal, with 4 atomic layers. The lowest 2 are held at the bulk's places. Its pattern was then repeated in a wider cell. For this record DFT relaxed all but the 50 held atoms of the slab's 100 (Ru₁₀₀), in a periodic cell of 13.49 by 13.49 Å at 120° (1.57 nm²) that is 27.5 Å high.", "dft": "Plane-wave PAW DFT, with a cutoff of 510 eV (around which the plane waves fade out), a 2×2 mesh of k-points shifted from Γ by 0.5 and 0.5 of a step, Gaussian smearing of 0.2 eV and a dipole correction. Each gas is one molecule in a box, at the same cutoff. Structures were converged on r²SCAN+rVV10's own forces, nearly always to 0.04 eV/Å, and to 0.1 unless a doubt says otherwise, by our optimiser, in which a learned potential only chooses the next point. Each energy is then a single point with a search for lower electronic states, magnetic ones included. The values in optB88-vdW, rev-vdW-DF2 and RPBE are such single points on r²SCAN+rVV10's structures, and not those methods' own minima or saddles. RPBE has no dispersion term, so can put a state that dispersion binds, as it does a large adsorbed molecule, far too high.", "form": "Its form is the product of a first reaction on the clean face: scission of its C–H bond. Our rule on r²SCAN+rVV10's rates picked it as the likeliest to last, of the forms that were calculated. The hydrogen that it leaves on the face is taken to go as H₂, with no barrier calculated. The fragment may well go on to lose more, which this layer leaves out.", "search": "Molecules were added one at a time, from 1077 starts in all, which the potential PET-MAD (PET-MAD-S 1.6, learned from r²SCAN without spin), with D3(BJ) added, relaxed and ranked. The molecules could change their sites, and evenly spaced starts were tried too. The best were also annealed from 450 K with a second learned potential. At each listed coverage DFT took a few steps from the best few of each search, and relaxed the lowest. A lower packing may exist.", "lower_forms": "In r²SCAN+rVV10, the search for a precursor's reactions on this layer found the layer with a hole 0.12 eV lower. DFT relaxed each such form, in which molecules or protons have moved. The energies below are the lowest forms', but the structures, their other properties and the run times are the first search's. RPBE wasn't run on all those forms, so some energies lack it."}, "known_errors": ["This method's transition states missed our check against measurements: r²SCAN+rVV10 put 18 of 19, mostly of small molecules on silicon and metals, lower against the gas than experiments do, and was off by 0.38 eV on average (76% of their mean size, or 3.7 decades in a rate at 250 °C), and rev-vdW-DF2 by 0.30 eV (59%). A second check judged r²SCAN+rVV10's mean errors by pass marks that we fixed beforehand. Its measurements are mostly of small molecules, and its desorptions mostly of weakly bound ones, near 200 K. The 55 free-energy barriers to desorption from metals were 22% off, mostly too high, which passes, but is no better than guessing one value for all (rev-vdW-DF2 was 30% off, mostly too low, and misses). Without Au and Ag r²SCAN+rVV10's error is 32%, which would miss. The 31 on bare oxides and graphite were 18% off, which passes (rev-vdW-DF2 was 29% off, and misses). The 20 prefactors of desorption were 1.5 decades off, mostly too high, which only just passes, but is no better than guessing one value for all. The 16 free-energy barriers to a first reaction on metals were 26% off, mostly too low, which misses (rev-vdW-DF2 was 26% off, mostly too low, and misses). The 14 free-energy barriers to a layer's decomposition on metals were 51% off, mostly too high, which misses, and is no better than guessing one value for all (rev-vdW-DF2 was 50% off, and misses). The worst was four times too high, in a perfect layer that left its fragments no free site, and 3 more layers gave no value. The 10 chances that a precursor reacts at a collision were 4.2 decades off, too high in 8, which misses, and is no better than guessing one value for all (rev-vdW-DF2 was 4.0 decades off, too high in 8, and misses). About half of those references are our estimates from the dose that saturates a face, whereas the calculation is for its best site. The 12 chances that H₂ or CH₄ reacts at a collision with a metal were 1.6 decades off, too high in 12, which passes (rev-vdW-DF2 was 1.0 decades off, too high in 10, and passes). The 43 full layers' densities were 27% off, which misses. On metals the outcome was right for 42 of 43 molecules that react on heating, and 18 of 27 that leave whole, which misses. Another 5 of its slowest cases hadn't ended. No rate was checked for a precursor of Mo, Ru or Hf, on a native oxide, or for any precursor on a layer.", "Of 30 random early layers that were searched again, twice as hard and from another seed, 28 (nine on conductors) were compared in r²SCAN+rVV10, as the other two had since been given another form. The full layer's count changed in 10 (36%), by one molecule in seven and by two in three, so its density is rough. At the same coverage the mean energy of adding moved by 0.05 eV on average (4% of its mean size), either way. The first molecule's moved by over 0.1 eV in five, and by 0.69 eV (32%) at most.", "Every molecule takes one form, that of the first on the clean face, and counts only if it lies about as close to the face as that. Later reactions, such as further bonds to the face or cross-links, are left out, as are the barriers to adding each molecule. The cell holds a whole number of molecules, so the density comes in steps of 0.63 per nm². A real layer has disorder and gaps that so small a cell can't show.", "Energies are electronic ones, extrapolated to no smearing, with no zero-point, thermal or entropy terms and no spin–orbit coupling. They hold for this slab and coverage, and the slab's size wasn't varied for this case.", "These are calculated steps on ideal slabs, and no forecast of whether or where a film grows, even where the methods agree. A rule that we built on such steps called 22 of 50 published cases of selective deposition rightly (44%), where always saying “no selectivity” gets 25."], "coverages": {"about": "An energy of adding is the equation's, for each molecule that was added since the row before, and is negative where that is favourable. Heights are those of each molecule's top atom above the clean face's four highest heavy atoms. The hidden share and the widest opening (a circle's diameter) are of the molecules' van der Waals spheres, seen from straight above. The spacing is the mean distance to the nearest molecule's foot. Charges are Bader's, for each molecule's largest fragment. All but the energies are r²SCAN+rVV10's.", "in_order": [{"molecules": 0, "per_nm2": 0.0, "dipole_e_Å": 0.04, "work_function_eV": 5.14}, {"molecules": 1, "per_nm2": 0.6, "energy_of_adding_eV": {"r²SCAN+rVV10": -3.19, "rev-vdW-DF2": -2.88, "optB88-vdW": -2.74, "RPBE": -1.51}, "bonds_to_the_face": {"C–Ru": {"for_each_molecule": 6.0, "mean_Å": 2.14}}, "heights_Å": [4.8], "spacing_Å": 13.5, "hidden_share": 0.22, "widest_opening_Å": 8.5, "charge_e": -0.77, "dipole_e_Å": 0.49, "work_function_eV": 4.63}, {"molecules": 2, "per_nm2": 1.3, "bonds_to_the_face": {"C–Ru": {"for_each_molecule": 6.0, "mean_Å": 2.15}}, "heights_Å": [4.5, 4.6], "spacing_Å": 5.4, "hidden_share": 0.44, "widest_opening_Å": 5.6, "charge_e": -0.81, "dipole_e_Å": 0.79, "work_function_eV": 4.27}, {"molecules": 3, "per_nm2": 1.9, "bonds_to_the_face": {"C–Ru": {"for_each_molecule": 6.0, "mean_Å": 2.17}}, "heights_Å": [4.3, 4.5, 4.7], "spacing_Å": 5.1, "hidden_share": 0.62, "widest_opening_Å": 5.6, "charge_e": -0.8, "dipole_e_Å": 0.97, "work_function_eV": 4.06}, {"molecules": 4, "per_nm2": 2.5, "bonds_to_the_face": {"C–Ru": {"for_each_molecule": 5.8, "mean_Å": 2.15}}, "heights_Å": [4.4, 4.6, 4.6, 4.8], "spacing_Å": 4.9, "hidden_share": 0.81, "widest_opening_Å": 3.7, "charge_e": -0.8, "dipole_e_Å": 1.09, "work_function_eV": 3.91}, {"molecules": 6, "per_nm2": 3.8, "bonds_to_the_face": {"C–Ru": {"for_each_molecule": 5.7, "mean_Å": 2.13}}, "heights_Å": [5.0, 5.4, 5.9, 6.4, 7.0, 7.0], "spacing_Å": 4.0, "hidden_share": 0.97, "widest_opening_Å": 0.8, "charge_e": -0.75, "dipole_e_Å": 1.22, "work_function_eV": 3.76}, {"molecules": 7, "per_nm2": 4.4, "bonds_to_the_face": {"C–Ru": {"for_each_molecule": 5.7, "mean_Å": 2.14}}, "heights_Å": [6.3, 6.5, 6.7, 6.9, 6.9, 7.3, 7.4], "spacing_Å": 4.3, "hidden_share": 0.99, "widest_opening_Å": 0.3, "charge_e": -0.74, "dipole_e_Å": 1.32, "work_function_eV": 3.65}, {"molecules": 8, "per_nm2": 5.1, "bonds_to_the_face": {"C–Ru": {"for_each_molecule": 5.1, "mean_Å": 2.13}}, "heights_Å": [7.0, 7.0, 7.1, 7.1, 7.5, 7.7, 7.7, 7.9], "spacing_Å": 4.0, "hidden_share": 1.0, "widest_opening_Å": 0.2, "charge_e": -0.68, "dipole_e_Å": 1.42, "work_function_eV": 3.51}, {"molecules": 9, "per_nm2": 5.7, "bonds_to_the_face": {"C–Ru": {"for_each_molecule": 5.1, "mean_Å": 2.13}}, "heights_Å": [7.3, 7.4, 7.5, 7.6, 7.7, 7.7, 7.7, 7.8, 7.8], "spacing_Å": 3.4, "hidden_share": 1.0, "widest_opening_Å": 0.1, "charge_e": -0.67, "dipole_e_Å": 1.5, "work_function_eV": 3.44}, {"molecules": 10, "per_nm2": 6.3, "is": "the full layer", "bonds_to_the_face": {"C–Ru": {"for_each_molecule": 5.0, "mean_Å": 2.12}}, "heights_Å": [7.8, 7.8, 7.8, 7.8, 7.8, 7.8, 7.8, 7.8, 7.8, 7.8], "spacing_Å": 3.1, "hidden_share": 1.0, "widest_opening_Å": 0.1, "charge_e": -0.64, "dipole_e_Å": 1.6, "work_function_eV": 3.33}, {"molecules": 11, "per_nm2": 7.0, "is": "one more than the full layer", "bonds_to_the_face": {"C–Ru": {"for_each_molecule": 4.9, "mean_Å": 2.11}}, "heights_Å": [7.7, 7.7, 7.8, 7.8, 7.8, 7.8, 7.8, 7.9, 7.9, 8.1, 8.1], "spacing_Å": 3.2, "hidden_share": 1.0, "widest_opening_Å": 0.0, "charge_e": -0.62, "dipole_e_Å": 1.81, "work_function_eV": 3.07}]}, "full_layer": {"criterion": "By our own criterion the layer is full once further molecules would each gain over 2.0 eV less than the first, on average. That is, roughly and within bounds of our own, how much more weakly a molecule could bind and still be taken up and stay at 200 °C.", "molecules": 10, "per_nm2": 6.3, "count_by_each_method_among_the_listed_coverages": {"r²SCAN+rVV10": 10, "rev-vdW-DF2": 10, "optB88-vdW": 10, "RPBE": 9}}, "values": [{"quantity": "the energy of adding the first molecule", "eV": {"r²SCAN+rVV10": -3.19, "rev-vdW-DF2": -2.88, "optB88-vdW": -2.74, "RPBE": -1.51}, "agreement": "The slab's 3 methods with dispersion agree on the sign, and span 0.45 eV, or 14% of r²SCAN+rVV10's value. RPBE, without dispersion, has the same sign as r²SCAN+rVV10."}, {"quantity": "the mean energy of adding a molecule, up to the full layer", "eV": {"r²SCAN+rVV10": -2.61, "rev-vdW-DF2": -2.35, "optB88-vdW": -2.31, "RPBE": -0.71}, "agreement": "The slab's 3 methods with dispersion agree on the sign, and span 0.30 eV, or 11% of r²SCAN+rVV10's value. RPBE, without dispersion, has the same sign as r²SCAN+rVV10."}], "notes": ["On a 3×3 mesh of k-points, r²SCAN+rVV10 moves the first molecule's energy by +0.06 eV (2%).", "On a 3×3 mesh of k-points, r²SCAN+rVV10 moves the full layer's mean energy by +0.02 eV (1%)."], "structure": {"about": "The full layer as r²SCAN+rVV10 relaxed it, in Å, without the hydrogens on carbon. The vacuum lies along +z.", "cell_in_the_plane": [[13.49, 0.0], [-6.74, 11.68]], "molecules": ["C 11.98 -0.56 13.75; C 11.95 -1.84 14.16; C 11.89 -2.61 15.44; C 11.53 -1.81 16.69; C 11.90 -2.56 17.96; C 11.53 -1.81 19.24", "C 8.26 6.48 13.72; C 8.32 5.21 14.15; C 8.57 4.54 15.45; C 8.33 5.43 16.67; C 8.70 4.70 17.96; C 8.42 5.49 19.23", "C -5.22 11.14 13.73; C -5.15 9.86 14.14; C -4.89 9.16 15.43; C -5.06 10.03 16.67; C -4.78 9.23 17.93; C -4.99 10.00 19.22", "C -1.52 4.14 13.72; C -1.59 2.87 14.15; C -1.85 2.21 15.46; C -1.61 3.10 16.68; C -2.01 2.39 17.97; C -1.70 3.17 19.24", "C -1.51 8.81 13.72; C -1.57 7.53 14.15; C -1.81 6.85 15.44; C -1.56 7.72 16.67; C -1.91 6.97 17.95; C -1.63 7.74 19.23", "C 1.51 4.12 13.74; C 1.53 2.85 14.16; C 1.61 2.11 15.44; C 1.91 2.96 16.68; C 1.59 2.20 17.96; C 1.93 2.97 19.23", "C 1.52 8.80 13.75; C 1.55 7.52 14.16; C 1.64 6.77 15.44; C 1.97 7.60 16.68; C 1.66 6.83 17.96; C 2.00 7.58 19.23", "C 5.23 1.79 13.74; C 5.18 0.52 14.16; C 5.06 -0.22 15.45; C 4.80 0.66 16.68; C 5.02 -0.13 17.97; C 4.77 0.68 19.23", "C 5.24 6.45 13.73; C 5.20 5.18 14.16; C 5.12 4.43 15.44; C 4.81 5.27 16.68; C 5.12 4.49 17.95; C 4.78 5.24 19.23", "C 8.26 1.82 13.72; C 8.30 0.56 14.16; C 8.58 -0.10 15.47; C 8.31 0.78 16.69; C 8.77 0.11 17.97; C 8.41 0.86 19.25"], "atoms_of_the_face_that_they_are_bonded_to": "Ru 12.10 0.76 12.35; Ru 9.41 0.72 12.32; Ru 6.75 0.66 12.60; Ru 4.07 0.72 12.32; Ru 1.38 0.77 12.33; Ru 10.81 3.05 12.30; Ru 8.13 3.11 12.32; Ru 5.36 3.10 12.34; Ru 2.68 3.05 12.33; Ru -0.01 3.00 12.60; Ru 9.42 5.39 12.31; Ru 6.75 5.34 12.59; Ru 4.07 5.38 12.32; Ru 1.39 5.43 12.33; Ru -1.38 5.44 12.33; Ru 8.13 7.78 12.32; Ru 5.36 7.77 12.33; Ru 2.68 7.72 12.33; Ru 0.00 7.67 12.60; Ru -2.67 7.73 12.30; Ru 6.75 10.01 12.59; Ru 4.07 10.05 12.33; Ru 1.39 10.11 12.34; Ru -1.38 10.11 12.33; Ru -4.06 10.06 12.30"}, "run_times": ["search for a layer's packing with the learned potential PET-MAD and D3(BJ), 11 runs (115 to 265 atoms): 342 to 1,214 s each on 32 vCPUs (AMD EPYC).", "r²SCAN+rVV10 relaxation, with the learned potential PET-MAD choosing the steps, 3 runs (100 to 235 atoms): 84 to 385 s each on 16 vCPUs (AMD EPYC, Intel Xeon).", "r²SCAN+rVV10 single point, with a search for lower electronic states, 13 runs (100 to 265 atoms): 1,036 to 6,521 s each on 16 vCPUs (AMD EPYC, Intel Xeon).", "anneals by molecular dynamics, and relaxations with a learned potential, and not DFT, 10 runs (115 to 265 atoms): 140 to 200 s each on one shared H100.", "r²SCAN+rVV10 start of a relaxation, with the learned potential PET-MAD choosing the steps, 50 runs (115 to 265 atoms): 175 to 1,798 s each on 16 vCPUs (AMD EPYC, Intel Xeon).", "r²SCAN+rVV10 relaxation of a molecule in the DFT code, with the learned potential PET-MAD choosing the steps, 2 runs (2 to 16 atoms): 13 to 23 s each on 8 vCPUs (AMD EPYC).", "r²SCAN+rVV10 single point of a molecule in the DFT code, with a search for lower electronic states, 2 runs (2 to 16 atoms): 14 to 41 s each on 8 vCPUs (AMD EPYC).", "search for a layer's weakest molecule with the learned potential PET-MAD and D3(BJ) (250 atoms): 326 s on 16 vCPUs (AMD EPYC).", "rev-vdW-DF2 single point, with a search for lower electronic states, 12 runs (100 to 265 atoms): 628 to 2,820 s each on 16 vCPUs (AMD EPYC, Intel Xeon).", "optB88-vdW single point, with a search for lower electronic states, 12 runs (100 to 265 atoms): 613 to 2,596 s each on 16 vCPUs (AMD EPYC, Intel Xeon).", "RPBE single point, with a search for lower electronic states, 12 runs (100 to 265 atoms): 497 to 2,579 s each on 16 vCPUs (AMD EPYC, Intel Xeon).", "rev-vdW-DF2 single point of a molecule in the DFT code, with a search for lower electronic states, 2 runs (2 to 16 atoms): 14 to 91 s each on 8 vCPUs (AMD EPYC, Intel Xeon).", "optB88-vdW single point of a molecule in the DFT code, with a search for lower electronic states, 2 runs (2 to 16 atoms): 14 to 93 s each on 8 vCPUs (AMD EPYC, Intel Xeon).", "RPBE single point of a molecule in the DFT code, with a search for lower electronic states, 2 runs (2 to 16 atoms): 7 to 45 s each on 8 vCPUs (AMD EPYC, Intel Xeon).", "r²SCAN+rVV10 single point, with a search for lower electronic states, 3 runs (100 to 250 atoms): 797 to 2,147 s each on 32 vCPUs (AMD EPYC, Intel Xeon)."]}